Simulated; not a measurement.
{"formula": "Ce5PrN6", "space_group": "C2/m", "property": "plasma frequency and Fermi velocity", "method": {"name": "r²SCAN", "program": "Our DFT code and BoltzTraP2 26.3.1", "known_error": "In our tests on 28 metals, its plasma frequencies missed the measured ones by 13% in the median and were mostly too high, most of all in the magnets Fe and FeSn, at 1.7 and 2.6 times the measured."}, "notes": ["BoltzTraP2 interpolated the bands from 286 irreducible k-points. The sums over the Fermi surface are at 300 K, without spin–orbit coupling. The plasma frequency is Drude's, unscreened. All electrons are taken to have one mean free path λ, which isn't calculated. Correlations that make electrons heavier are left out.", "These are the figures of the magnetic order that is given, and can change much with that order.", "Where Ce's 4f states lie at the Fermi level, their correlation can make the real velocity and plasma frequency far lower.", "The remaining notes are on the crystal's structure and ground state.", "Pr is calculated as trivalent, with its 4f electrons held in the core, so their moment and levels are left out. Its PAW file is pslibrary's, regenerated with an added f projector that was set by agreement with VASP.", "r²SCAN leaves the 4f electron of trivalent Ce at the Fermi level, which can make an insulator a metal. A partly filled 4f shell has several states in r²SCAN, and a calculation can end in one that is up to 0.1 eV per atom above the lowest.", "r²SCAN can give a metal moments that are too large, or that the real one lacks, and can choose the wrong order."], "caution": "The crystal's structure or ground state is in some doubt; see the notes after the results.", "structure": {"cell": {"a": 6.244, "b": 10.811, "c": 6.244, "beta": 109.49}, "sites": [["Ce", "2a", 0, 0, 0], ["Ce", "4g", 0, 0.3332, 0], ["Ce", "4h", 0, 0.1666, 0.5], ["Pr", "2d", 0, 0.5, 0.5], ["N", "4i", 0.2424, 0, 0.7551], ["N", "8j", 0.2435, 0.1712, 0.2443]], "relaxed_in": "r²SCAN", "starting_structure": "a calculated one from the Alexandria database"}, "values": {"plasma_frequency_eV": 2.78, "rms_fermi_velocity_1e5_m_per_s": 2.34, "resistivity_times_mean_free_path_1e-16_ohm_m2": 21.2, "lowest_plasma_frequency_eV": 2.62, "highest_plasma_frequency_eV": 2.87, "resistivity_times_mean_free_path_along_best_axis_1e-16_ohm_m2": 20.3, "resistivity_times_mean_free_path_along_worst_axis_1e-16_ohm_m2": 23.3, "spin_polarisation_of_current_percent": -61}, "ground_state": {"method": "r²SCAN", "program": "our DFT code", "energy_above_hull_meV_per_atom": 2, "magnetic_order_without_the_4f_moments_of_Pr": "ferromagnetic", "kind_of_order_is_decided_in_this_method": false}, "notes_on_the_results": {"notes": ["The plasma frequency is 2.87 eV along b, 2.84 at 13° from a and 2.62 at 13° from the normal to the ab plane, with a root mean square of 2.78.", "The resistivity times λ is 20.3 × 10⁻¹⁶ Ω m² along b, 20.3 along a and 23.3 normal to the ab plane, with a harmonic mean of 21.2.", "The mean plasma frequency is 1.22 eV for the majority spin and 2.50 eV for the minority spin, which add in squares. In these sums the two spins have 0.76 and 0.13 states per eV and atom, with root-mean-square velocities of 1.12 and 5.42 × 10⁵ m/s. With one relaxation time, the current's spin polarisation is 61%, in favour of the minority spin.", "The remaining notes are on the crystal's structure and ground state.", "The magnetic order is undecided, since the lowest states are too close to rank with confidence."]}, "run_times": {"this_property": ["Our DFT code, r²SCAN single point with band energies, 3 runs (12 atoms, 8×8×8 k-mesh, spin-polarised): from 36 s (bands at 129 k-points) to 64 s (bands at 320 k-points) on 16 vCPUs (Intel Xeon), summing to 2.6 min.", "BoltzTraP2, band interpolation and Boltzmann transport, 2 runs (12 atoms, 13 bands): 5 s (129 irreducible k-points) and 5 s (286 irreducible k-points) on 4 vCPUs (Intel Xeon).", "Together these used 43 vCPU-minutes."]}}